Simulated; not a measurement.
{"formula": "ScFePd6", "space_group": "Fm-3m", "property": "magnetic ground state among collinear orders", "method": {"name": "r²SCAN", "program": "dft", "known_error": "On metals of V to Ni other than oxides and halides in our tests, it told rightly whether a magnet has a net moment or is an antiferromagnet in 82 of 96, made strong magnets' net moments 14% too large on average, and gave moments to 13 of 22 that have no magnetic order. Its competing phases and elements may have used any of our builds. Put on one zero, their energies agreed within 0.13 meV per atom in nine of ten, but about one magnetic run in fifty ended in another state."}, "notes": ["The moments are spins alone, and a site's is that within a sphere whose radius is about 0.4 of its atom's shortest bond.", "Moments that are too large can reverse the polarisation's sign, as they do in iron.", "r²SCAN puts the magnetic metals Cr, Fe and Co too low in energy beside many of their compounds, so one that has been made can seem unstable, most of all where that element is among its competing phases.", "In our tests r²SCAN made most magnetic metals' net moments too large, a few by over half. A weak moment can be several times too large, and even a large one may not be real."], "caution": "Some of these results are doubtful; see the notes after them.", "values": {"magnetic_order": "ferromagnetic", "kind_of_order_is_decided_in_this_method": true, "net_moment_μB_per_formula_unit": 4.25, "magnetisation_T": 0.41, "site_moments_μB": {"Sc": -0.08, "Fe": 3.63, "Pd": 0.17}, "spin_polarisation_at_fermi_level_percent": -21, "list_of_orders": [{"order": "parallel spins", "energy_meV_per_magnetic_atom": 0}, {"order": "spins opposed in 2/3 of the Fe–Fe pairs at 5.54 Å", "energy_meV_per_magnetic_atom": 16.1}, {"order": "spins opposed in half of the Fe–Fe pairs at 5.54 Å", "energy_meV_per_magnetic_atom": 26}, {"order": "spins opposed in 1/4 of the Fe–Fe pairs at 5.54 Å", "energy_meV_per_magnetic_atom": 31}]}, "structure": {"cell": {"a": 7.837}, "sites": [["Sc", "4a", 0, 0, 0], ["Fe", "4b", 0.5, 0.5, 0.5], ["Pd", "24d", 0, 0.25, 0.25]], "relaxed_in": "r²SCAN", "starting_structure": "a calculated one, made by putting other elements into a structure from the Materials Project or the Crystallography Open Database and relaxing it with the learned potential PET-OMat"}, "ground_state": {"method": "r²SCAN", "program": "dft", "energy_above_hull_meV_per_atom": 24}, "notes_on_the_results": {"notes": ["By their coarse meshes of k-points, the list's energies can be several meV off.", "The polarisation is averaged over about 0.1 eV, and is negative since it favours the minority spin.", "This is the lowest state found from five collinear starts. The list's distances and energies, per Fe, are from rougher runs with fewer k-points, on the structure relaxed from parallel spins. With the two compared states relaxed and with the full k-points, the best other state lies 13.3 meV per Fe higher. The list leaves out the state without moments, which lies at +2316."]}}